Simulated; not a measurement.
{"formula": "In2F3", "space_group": "P-1", "property": "refractive index and optical absorption", "method": {"name": "r²SCAN by independent particles, moved to HSE06's gap, without excitons, local fields, phonons or spin–orbit coupling", "program": "dft", "known_error": "In our tests on 54 crystals with direct gaps over 1.2 eV, it missed the refractive index measured below the gap by 3% on average, while Abbe numbers were about a quarter too high, and absorption near the edge was often only half the measured."}, "notes": ["The onsets share the error of HSE06's gap. In our tests on 31 oxides and halides of Zn, Cd, Ga, In, Ge, Sn or Sb, HSE06's gap was nearly always narrower than the measured one, by 0.55 eV on average.", "Coordinates of k are in the reciprocal axes of the conventional cell."], "caution": "The crystal's structure or ground state is in some doubt; see the notes after the results.", "values": {"refractive_index_at_long_wavelengths": 2.44, "electronic_permittivity": 6.21, "refractive_index_at_589_nm": 1.77, "refractive_index_at_589_nm_by_polarisation": {"at 40° from b": 1.71, "at 32° from a": 1.69, "at 27° from c": 1.91}, "birefringence_at_long_wavelengths": 1.142, "birefringence_at_589_nm": 0.211, "abbe_number": null, "onset_of_direct_absorption_at_1_per_μm_eV": 1.46, "onset_above_band_gap_eV": 0.69, "onset_of_direct_absorption_at_10_per_μm_eV": 1.63, "direct_absorption_at_589_nm_per_μm": 28, "efficiency_of_an_ideal_solar_cell_0.5_μm_thick_by_direct_absorption_percent": 13.2}, "structure": {"cell": {"a": 4.383, "b": 5.895, "c": 7.758, "alpha": 103.74, "beta": 103.54, "gamma": 100.71}, "sites": [["In", "2i", 0.0661, 0.0866, 0.2376], ["In", "2i", 0.324, 0.4244, 0.8134], ["F", "2i", 0.1342, 0.4648, 0.2207], ["F", "2i", 0.2344, 0.252, 0.5333], ["F", "2i", 0.4051, 0.7699, 0.7502]], "relaxed_in": "r²SCAN", "starting_structure": "a calculated one from the Alexandria database"}, "ground_state": {"method": "r²SCAN", "program": "dft", "energy_above_hull_meV_per_atom": 25, "magnetic_order": "none"}, "notes_on_the_results": {"notes": ["Every transition is moved up by 0.35 eV, which makes the least direct gap 1.46 eV, as in HSE06. The band gap in HSE06 is 0.77 eV, and without phonons nothing is absorbed between the two.", "The transition across r²SCAN's least direct gap, at the zone-boundary point k = (0, 0.5, −0.5), is allowed: its Kane energy 2|p|²/m is 3.64 eV, as a mean over polarisations.", "Some polarisation reaches 1 per μm at 1.46 eV, and at 1.67 eV all of them do, a spread of 0.21 eV. The first polarisation lies at 34° from b and the last at 24° from a, 86° apart.", "Up to 8 eV, the mean ε₂, smoothed by 0.1 eV, has peaks of 13 at 1.8 eV and 5.0 at 3.9 eV.", "Light of 589 nm lies above the direct gap, so the index there is the real part of a complex one, which we haven't tested and which can change fast with the wavelength. The mean index doesn't rise from 656 nm to 486, where it is 2.22 and 1.68, so it has no Abbe number.", "The mean indices, the absorption, its onsets and the efficiency are from n and k averaged over the three principal polarisations, whose permittivities are the eigenvalues of the complex tensor. The electronic permittivity is the mean of those eigenvalues in the static limit, and so needn't be the mean index squared. At 589 nm the three polarisations have indices of 1.70, 1.71 and 1.89, and coefficients 4πk/λ of 4.1, 70 and 11 per μm. The onsets that are given for single polarisations are for linear ones, which needn't be these. Where the polarisations differ much, a real film or powder can be far from their mean, depending on its grains' size and orientation. Strong transitions at lower photon energies push at least one polarisation's ε₁ near or below zero there. Local fields and those transitions' lifetimes would move and weaken that resonance, so the values at this wavelength are only rough.", "Sunlight (AM1.5G) offers 56.5 mA/cm² above the band gap of 0.77 eV, of which a film 500 nm thick on a mirror, with no reflection at its front, absorbs 30.3 by direct transitions. With only the radiative loss of a perfect absorber with that gap, a film's efficiency would be 13.2%. With so indirect a gap a real film also absorbs with a phonon's help, as silicon does, and could be far more efficient.", "The remaining notes are on the crystal's structure and ground state.", "Another structure of this formula, one from Alexandria in space group C2/m, lies 24 meV per atom below the crystal.", "In r²SCAN, a gap as narrow as this crystal's is often half the real one, or less."]}, "run_times": {"this_property": ["HSE06 single point with band energies (10 atoms, 84 k-points, bands at 4 k-points): 20 s on 16 vCPUs (AMD EPYC).", "r²SCAN single point with independent-particle optics (10 atoms, 192 k-points, 84 bands, k·p interpolation between the k-points): 31 s on 16 vCPUs (AMD EPYC).", "r²SCAN single point with independent-particle optics (10 atoms, 192 k-points, 1 k-point for the optics, 15 empty bands): 9 s on 16 vCPUs (AMD EPYC).", "Together these used 16 vCPU-minutes."]}}